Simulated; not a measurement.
{"formula": "SrBiO2(NO3)", "space_group": "Cm", "property": "dielectric response", "method": {"name": "r²SCAN perturbation theory, at 0 K", "program": "dft", "known_error": "In our tests of r²SCAN on salts of Pb or Bi, without spin–orbit coupling, the static permittivity was typically 17% from the measured one and up to 68% (12 crystals), and no electronic permittivity under 10 was compared with a measurement."}, "notes": ["r²SCAN can greatly overstate the polar distortion of a salt of Pb or Bi, and the frequencies and the static permittivity may then be well off.", "The indices and the reflectance, at normal incidence, hold well below the gap and above the vibrations, and the polarisability is by Clausius and Mossotti's relation. A single permittivity is a mean over directions, and the single index and the reflectance follow from the mean electronic permittivity. The principal indices are listed lowest first, and the birefringence is their spread.", "Tensors have x along a and y in the plane of a and b, and a Born tensor is that of the atom at its site's listed position, with a row for each direction of the field. An element's sites are numbered in the structure's order.", "The listed frequencies are harmonic, at Γ and transverse, with each degenerate set given once. Stability away from Γ wasn't calculated.", "The static permittivity is for a cell that keeps its shape, so it leaves out any part from a piezoelectric strain."], "caution": "The crystal's structure or ground state is in some doubt; see the notes after the results.", "structure": {"cell": {"a": 5.688, "b": 14.468, "c": 5.83, "beta": 90.49}, "sites": [["Sr", "4b", 0, 0.1569, 0], ["Bi", "4b", -0.0013, 0.3187, 0.4971], ["N", "2a", 0.479, 0, 0.0293], ["N", "2a", 0.9817, 0, 0.5257], ["O", "2a", 0.0501, 0, 0.7326], ["O", "2a", 0.2827, 0, 0.1253], ["O", "4b", 0.0749, 0.4246, 0.9819], ["O", "4b", 0.2475, 0.2484, 0.7278], ["O", "4b", 0.2476, 0.2493, 0.2672], ["O", "4b", 0.4475, 0.4249, 0.4265]], "relaxed_in": "r²SCAN", "starting_structure": "a calculated one from the Alexandria database"}, "values": {"static_permittivity": 9.81, "electronic_permittivity": 3.43, "ionic_permittivity": 6.37, "refractive_index": 1.85, "principal_refractive_indices": [1.789, 1.844, 1.924], "birefringence": 0.135, "reflectance_below_the_gap": 0.089, "electronic_polarisability_Å3_per_formula_unit": 12.8, "static_permittivity_tensor": [[13.0, 0, 0.15], [0, 7.32, 0], [0.15, 0, 9.1]], "electronic_permittivity_tensor": [[3.7, 0, -0.01], [0, 3.4, 0], [-0.01, 0, 3.2]], "born_charges_e": [{"site": "Sr", "mean": 2.64, "tensor": [[2.45, 0, 0.07], [0.11, 2.34, -0.08], [-0.06, 0.15, 3.13]]}, {"site": "Bi", "mean": 3.29, "tensor": [[4.86, 0.08, -0.02], [0.15, 2.32, -0.04], [0.04, -0.02, 2.7]]}, {"site": "N1", "mean": 2.1, "tensor": [[2.19, 0, -1.04], [0, 3.61, 0], [-1.14, 0, 0.51]]}, {"site": "N2", "mean": 2.1, "tensor": [[0.18, 0, 0.92], [0, 3.66, 0], [0.75, 0, 2.46]]}, {"site": "O1", "mean": -1.14, "tensor": [[-0.57, 0, -0.61], [0, -0.98, 0], [-0.38, 0, -1.85]]}, {"site": "O2", "mean": -1.15, "tensor": [[-1.69, 0, 0.49], [0, -0.97, 0], [0.62, 0, -0.78]]}, {"site": "O3", "mean": -1.24, "tensor": [[-1.0, 0.51, 0.22], [0.69, -2.08, -0.34], [0.25, -0.23, -0.64]]}, {"site": "O4", "mean": -2.2, "tensor": [[-2.89, 1.06, 0.06], [0.32, -1.54, -0.01], [0.01, 0.02, -2.17]]}, {"site": "O5", "mean": -2.23, "tensor": [[-2.9, 1.04, -0.06], [0.3, -1.6, 0.03], [-0.03, -0.01, -2.2]]}, {"site": "O6", "mean": -1.22, "tensor": [[-0.57, -0.18, -0.15], [-0.34, -2.1, -0.69], [-0.15, -0.52, -1.0]]}], "infrared_active_frequencies_cm-1": [57, 66, 78, 84, 86, 104, 106, 112, 121, 122, 126, 129, 131, 138, 151, 156, 167, 169, 178, 186, 199, 214, 265, 277, 312, 339, 383, 408, 409, 449, 489, 549, 565, 709, 721, 739, 740, 817, 821, 1085, 1089, 1371, 1391, 1392, 1430], "permittivity_that_each_adds": [0.01, 0.15, 0.74, 0.03, 0.74, 0.26, 0.02, 0.01, 0.02, 0.35, 0.09, 0.11, 0.0, 0.01, 0.01, 0.34, 0.56, 0.0, 0.02, 0.0, 0.01, 0.01, 0.01, 0.0, 1.84, 0.0, 0.56, 0.2, 0.02, 0.0, 0.0, 0.0, 0.08, 0.0, 0.0, 0.0, 0.0, 0.0, 0.0, 0.0, 0.0, 0.03, 0.01, 0.03, 0.09], "other_optical_frequencies_cm-1": [], "highest_polar_longitudinal_frequency_cm-1": 1490}, "ground_state": {"method": "r²SCAN", "program": "dft", "energy_above_hull_meV_per_atom": 0, "magnetic_order": "none"}, "notes_on_the_results": {"notes": ["Of the 6.37 that the ions add to the mean permittivity, 1.84 comes from the vibration at 312 cm⁻¹ (kinetic energy 93% O), 0.74 from that at 86 cm⁻¹ (67% O, 18% N and 13% Bi) and 0.74 from that at 78 cm⁻¹ (54% O, 28% Bi and 12% N). The lowest vibration that adds 0.1 or more is at 66 cm⁻¹ (89% O), and adds 0.15. The polar vibrations' mean frequency, weighted by what each adds and taken over inverse squares, is 129 cm⁻¹.", "The lowest optical vibration's kinetic energy is 92% O, and the highest one's 71% N and 29% O.", "The remaining notes are on the crystal's structure and ground state.", "Learned potentials relaxed some other structures of this formula and put them higher, and DFT didn't calculate them, so one may still be lower.", "Without spin–orbit coupling, a wide gap in r²SCAN of an oxide of Bi is typically within about 10% of the measured edge of absorption."]}, "run_times": {"this_property": ["r²SCAN DFPT Γ-point phonons, permittivity and Born charges with their ground state (16 atoms, 72 k-points, further k-points of its own for the field's response): 75 s on 16 vCPUs (Intel Xeon)."]}}